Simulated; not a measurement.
{"formula": "BaO2", "space_group": "P2_1/c", "property": "spin–orbit splittings at the band edges", "method": {"name": "r²SCAN with spin–orbit coupling", "program": "dft", "known_error": "In our tests on 11 semiconductors with no atom heavier than tellurium, r²SCAN's split-off energies were typically 5% under the measured ones (in Carrier and Wei, arXiv:cond-mat/0403409), while its gaps are usually too narrow, and its spin splittings have had only one test against measurement (Sakano et al., arXiv:1205.3005)."}, "notes": ["The bands, and so the gap, were made self-consistent with spin–orbit coupling, with no atom moved.", "The crystal has an inversion, which with time reversal keeps every level twofold, so no band's spins are split.", "Coordinates of k are in the reciprocal axes of the conventional cell.", "The remaining notes are on the crystal's structure and ground state.", "A real form can lie above another if it is made at high pressure or temperature. DFT can also misrank two forms, as r²SCAN puts rutile above anatase, and hcp Co above bcc.", "The gap in r²SCAN is typically 20 to 30% too narrow, by our tests."], "structure": {"cell": {"a": 7.856, "b": 7.667, "c": 8.133, "beta": 120.23}, "sites": [["Ba", "4e", 0.0042, 0.1425, 0.1869], ["Ba", "4e", 0.4595, 0.5062, 0.2303], ["O", "4e", 0.2255, 0.692, 0.6939], ["O", "4e", 0.2379, 0.2086, 0.0363], ["O", "4e", 0.2779, 0.1114, 0.9017], ["O", "4e", 0.2784, 0.611, 0.8789]], "relaxed_in": "r²SCAN", "starting_structure": "a calculated one from the Materials Project"}, "values": {"r²SCAN_gap_without_the_coupling_eV": 3.17, "r²SCAN_gap_with_the_coupling_eV": 3.17, "valence_top_at": "Γ", "conduction_bottom_at": "zone-boundary point k = (0.5, 0, 0)", "valence_spin_splitting_meV": 0, "valence_spin_splitting_coefficient_α_eV_Å": 0, "conduction_spin_splitting_meV": 0, "conduction_spin_splitting_coefficient_α_eV_Å": 0}, "ground_state": {"method": "r²SCAN", "program": "dft", "energy_above_hull_meV_per_atom": 73, "magnetic_order": "none"}, "notes_on_the_results": {"notes": ["Without the coupling, neither edge is a threefold level that lies clear of the other bands, so no split-off energy is given.", "The remaining notes are on the crystal's structure and ground state.", "The crystal lies 73 meV per atom above another structure of this formula, a measured one (COD 9013413) in space group I4/mmm."]}, "run_times": {"this_property": ["r²SCAN+SOC single point with band energies (24 atoms, 3×3×3 k-mesh, with a search for the band edges over many further k-points): 24 s on 16 vCPUs (AMD EPYC)."]}}